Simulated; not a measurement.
{"formula": "BiGaIr2S6", "space_group": "P2_1/m", "property": "point defect", "of": {"defect": "Ga on Ir's site", "site": ["Ir", "2e", 0.4572, 0.25, 0.3532]}, "method": {"name": "r²SCAN supercell at one k-point, searched from several starting structures in PBEsol, corrected for its size, and set against HSE06's band edges", "program": "VASP 6.6.1, with our DFT code for the band edges and the permittivity, and pydefect 0.10.1 for the correction"}, "notes": ["An electron that might trap itself beside it wasn't sought. Only the nearest neighbours are listed, so longer bonds may be left out."], "caution": "The crystal's structure or ground state is in some doubt; see the notes after the results.", "structure": {"cell": {"a": 10.56, "b": 3.683, "c": 11.565, "beta": 116.24}, "sites": [["Bi", "2e", 0.0995, 0.25, 0.372], ["Ga", "2e", 0.6623, 0.25, 0.9211], ["Ir", "2e", 0.2516, 0.25, 0.7526], ["Ir", "2e", 0.4572, 0.25, 0.3532], ["S", "2e", 0.0499, 0.25, 0.7963], ["S", "2e", 0.2537, 0.25, 0.1446], ["S", "2e", 0.4587, 0.25, 0.7228], ["S", "2e", 0.6322, 0.25, 0.5699], ["S", "2e", 0.6399, 0.25, 0.107], ["S", "2e", 0.8554, 0.25, 0.3917]], "relaxed_in": "r²SCAN", "starting_structure": "a calculated one from the Open Quantum Materials Database"}, "values": {"host_band_gap_eV": 1.65, "stable_charges": [0], "transition_levels": [], "formation_energy_with_fermi_level_at_valence_band_top_eV": {"0": 0.1}, "formation_energy_with_fermi_level_in_mid_gap_eV": 0.1, "growth_for_these_energies": {"favours_the_defect": "most", "chemical_potentials_from_elements_at_0_K_eV": {"Ga": -1.61, "Ir": -1.0}, "in_equilibrium_with": ["the phases into which the crystal would decompose, in its place", "solid BiGa₂S₄ from the Materials Project", "solid BiIr₄S₈ (structure by analogy)", "solid IrS₂ from the Materials Project"]}, "opposite_growth": {"chemical_potentials_from_elements_at_0_K_eV": {"Ga": -1.12, "Ir": -0.34}, "in_equilibrium_with": ["the phases into which the crystal would decompose, in its place", "elemental Bi", "solid BiGa₂S₄ from the Materials Project", "solid BiIr₄S₈ (structure by analogy)"], "adds_to_formation_energy_eV": 0.17}}, "ground_state": {"method": "r²SCAN", "program": "our DFT code", "energy_above_hull_meV_per_atom": 28, "magnetic_order": "none"}, "notes_on_the_results": {"notes": ["Charges from +2 to −2 were calculated, in a supercell of 60 atoms whose images lie 10.6 Å apart. There, at one mean-value k-point, away from Γ, VASP relaxed 16 defect structures with PBEsol, and then, with r²SCAN, the best at each charge that the defect held. A relaxation stops, often at its first step in the second functional, once it is predicted to gain under 4 meV more in the first or 8 meV in the second, and that gain is counted. One that runs out of steps may have up to 50 meV left. The size correction (after Kumagai and Oba) uses a static permittivity of 13 to 26 by axis. Of two sites it is on the one that is lowest at a charge of 0, by 0.01 eV in PBEsol. Its other charges were started only there, and on another site its levels may differ.", "Aligned by the mean electrostatic potential, HSE06's valence-band top lies 0.45 eV below r²SCAN's, and its conduction-band bottom 0.24 eV above r²SCAN's, whose gap is 0.96 eV with the supercell's settings. These values leave out spin–orbit coupling, which narrows the ground state's gap by 0.07 eV. Unless it is said below, a deep level stays put while those edges move, so its depth changes by that edge's shift.", "The defect is neutral at every Fermi level, with no level in the gap.", "At a charge of 0, it has 6 S at 2.43 to 2.60 Å, where Ir had 6 S at 2.37 to 2.42 Å.", "These energies put the crystal 28 meV per atom above its competing phases of other formulas, which is within the functional's error, so it is taken as level with them, which narrows the chemical potentials' range or fixes them.", "The remaining notes are on the crystal's structure and ground state.", "Spin–orbit coupling narrows the gap in r²SCAN little, if at all. In our tests on such compounds of Pb, Bi or Po, that gap was typically 20 to 30% narrower than HSE06's, which may itself be too wide."], "on_the_method": {"known_error": "This sort of defect wasn't checked systematically, but donors' levels deeper than 0.1 eV were 0.4 eV from measured ones on average, and anion vacancies' 0.6 eV; formation energies were 0.5 eV off for Schottky and Frenkel pairs, nearly all in halides, and a like calculation of neutral oxygen vacancies was 0.8 eV off."}}, "run_times": {"this_property": ["Our DFT code, r²SCAN single point (20 atoms, 24 k-points): 22 s on 4 vCPUs (AMD EPYC).", "Our DFT code, r²SCAN single point (20 atoms, 100 k-points): 16 s on 16 vCPUs (AMD EPYC).", "Our DFT code, HSE06 single point with band energies (20 atoms, 48 k-points, bands at 4 k-points): 3.1 min on 32 vCPUs (AMD EPYC).", "Our DFT code, r²SCAN single point with band energies (20 atoms, 70 k-points, bands at 4 k-points): 10 s on 16 vCPUs (AMD EPYC).", "Our DFT code, r²SCAN DFPT Γ-point phonons, permittivity and Born charges with their ground state (20 atoms, 70 k-points, further k-points of its own for the field's response): 3.5 min on 16 vCPUs (AMD EPYC).", "pydefect, finite-size charge corrections, 12 runs: 2 to 3 s each on 4 vCPUs (AMD EPYC), summing to 32 s.", "Its runs, timed or not, include those on the perfect crystal, and any on an element, but not those behind its hull of competing phases."]}}